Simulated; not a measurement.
{"formula": "CoGe(BO3)2", "space_group": "R-3", "property": "band gap and magnetic moments under pressure", "method": {"name": "r²SCAN+U (U = 2.3 eV on Co), from cells of slightly less and more volume with the shape and atoms relaxed, at 0 K", "program": "dft", "known_error": "In our tests of r²SCAN on nine mostly stiff crystals without moments, the gap's dE/d ln V was on average 1.0 eV from the measured one and its dE/dP 7 meV per GPa, though a soft crystal's error per GPa can be many times that, and those tests say nothing of a magnet's slopes."}, "notes": ["The remaining notes are on the crystal's structure and ground state.", "In our tests on oxides, the gap in r²SCAN with a U missed measured ones by 0.5 eV on average, and was about as often too wide as too narrow.", "r²SCAN+U can choose the wrong magnetic order, or give one to a crystal that really has none."], "caution": "Some of these results are doubtful; see the notes after them.", "values": {"gap_slope_with_pressure_meV_per_GPa": -0.5, "gap_slope_with_log_volume_eV": 0.09, "least_direct_gap_slope_with_log_volume_eV": 0.09, "log_moment_slope_with_log_volume": -0.01, "hydrostatic_bulk_modulus_GPa": 177}, "structure": {"cell": {"a": 4.59, "c": 14.389}, "sites": [["Co", "3a", 0, 0, 0], ["Ge", "3b", 0, 0, 0.5], ["B", "6c", 0, 0, 0.2421], ["O", "18f", 0.0243, 0.3111, 0.2439]], "relaxed_in": "r²SCAN+U (U = 2.3 eV on Co)", "starting_structure": "a calculated one from the Alexandria database"}, "ground_state": {"method": "r²SCAN+U", "program": "dft", "energy_above_hull_meV_per_atom": 12, "band_gap_eV": 3.82, "magnetic_order": "ferromagnetic", "kind_of_order_is_decided_in_this_method": false}, "notes_on_the_results": {"notes": ["With 2% less and more volume (steps of 0.02 in ln V), and the shape and atoms relaxed, in the same magnetic order, the pressure changes by +3.71 and −3.38 GPa, which is a bulk modulus of 177 GPa. Each 1% of volume changes a by 0.22% and c by 0.56%.", "The r²SCAN+U gap changes by −4 meV when squeezed and by −1 meV when stretched, so dE/d ln V is 0.09 eV and dE/dP is −0.5 meV per GPa. The two sides differ, so that slope is rough.", "The gap stays direct, so the least direct gap has nearly the same slope.", "The integral of the spin density's size, which is 0.30 μB per atom, changes by +0.03% when squeezed and by −0.03% when stretched, so d ln m/d ln V is −0.01. The net moment doesn't change.", "A slope of under 1 eV in the volume is within the method's error, so even its sign is unsure.", "The remaining notes are on the crystal's structure and ground state.", "The magnetic order is undecided, since the lowest states are too close to rank with confidence."]}, "run_times": {"this_property": ["r²SCAN+U relaxation in a fixed cell, 5 runs (10 atoms, 448 k-points, spin-polarised): from 10 s (1 step) to 20 s (4 steps) on 16 vCPUs (AMD EPYC), summing to 75 s.", "r²SCAN+U single point with band energies, 3 runs (10 atoms, 448 k-points, spin-polarised): from 8 s (bands at 37 k-points) to 9 s (bands at 36 k-points) on 16 vCPUs (AMD EPYC), summing to 25 s.", "Together these used 27 vCPU-minutes."]}}